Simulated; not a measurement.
{"formula": "La2FeO5", "space_group": "Pnma", "property": "plasma frequency and Fermi velocity", "method": {"name": "r²SCAN+U (U = 2.5 eV on Fe)", "program": "The DFT code and BoltzTraP2 26.3.1", "known_error": "In our tests on 28 metals, its plasma frequencies missed the measured ones by 13% in the median and were mostly too high, most of all in the magnets Fe and FeSn, at 1.7 and 2.6 times the measured."}, "notes": ["BoltzTraP2 interpolated the bands from 208 irreducible k-points. The sums over the Fermi surface are at 300 K, without spin–orbit coupling. The plasma frequency is Drude's, unscreened. All electrons are taken to have one mean free path λ, which isn't calculated. Correlations that make electrons heavier are left out.", "These figures depend on the U, and this method can leave a real Mott insulator metallic.", "These are the figures of the magnetic order that is given, and can change much with that order.", "The remaining notes are on the crystal's structure and ground state.", "r²SCAN+U can choose the wrong magnetic order, or give one to a crystal that really has none."], "caution": "Some of these results are doubtful; see the notes after them.", "structure": {"cell": {"a": 10.971, "b": 3.94, "c": 11.225}, "sites": [["La", "4c", 0.0762, 0.25, 0.2113], ["La", "4c", 0.1372, 0.25, 0.5644], ["Fe", "4c", 0.2121, 0.25, 0.8651], ["O", "4c", 0.0549, 0.25, 0.8077], ["O", "4c", 0.2106, 0.25, 0.0251], ["O", "4c", 0.245, 0.25, 0.3694], ["O", "4c", 0.2932, 0.25, 0.7235], ["O", "4c", 0.4817, 0.25, 0.0979]], "relaxed_in": "r²SCAN+U (U = 2.5 eV on Fe)", "starting_structure": "a calculated one from the Alexandria database"}, "values": {"plasma_frequency_eV": 0.44, "rms_fermi_velocity_1e5_m_per_s": 1.15, "resistivity_times_mean_free_path_1e-16_ohm_m2": 347, "lowest_plasma_frequency_eV": 0.16, "highest_plasma_frequency_eV": 0.61, "resistivity_times_mean_free_path_along_best_axis_1e-16_ohm_m2": 215, "resistivity_times_mean_free_path_along_worst_axis_1e-16_ohm_m2": null, "spin_polarisation_of_current_percent": 100}, "ground_state": {"method": "r²SCAN+U", "program": "dft", "energy_above_hull_meV_per_atom": 82, "magnetic_order": "ferromagnetic", "kind_of_order_is_decided_in_this_method": false}, "notes_on_the_results": {"notes": ["The plasma frequency is 0.61 eV along b, 0.42 along a and 0.16 along c, with a root mean square of 0.44.", "The resistivity times λ is 215 × 10⁻¹⁶ Ω m² along b, 304 along a and 1400 along c, with a harmonic mean of 347. A product of over 999 isn't given as a value, since it is only rough, and the k-mesh's noise can make it far too low.", "The mean plasma frequency is 0.44 eV for the majority spin and 0.00 eV for the minority spin, which add in squares. In these sums the two spins have 0.08 and 0.00 states per eV and atom. With one relaxation time, the current's spin polarisation is 100%, in favour of the majority spin.", "A plasma frequency under 0.2 eV may be mostly the k-mesh's noise.", "The remaining notes are on the crystal's structure and ground state.", "The magnetic order is undecided, since the lowest states are too close to rank with confidence.", "The ground state's Fermi level lies about 1.7 eV below a gap of about 0.6 eV, with 4 holes between them for every 32 atoms.", "The crystal comes out as a metal with its U, which suits insulators: a U favours moments, and an order of charges or orbitals that would open a gap can be missed."]}, "run_times": {"this_property": ["r²SCAN+U single point with band energies, 7 runs (32 atoms, 216 k-points, spin-polarised): from 88 s (bands at 36 k-points) to 2.5 min (bands at 160 k-points) on 16 vCPUs (AMD EPYC), summing to 15 min.", "BoltzTraP2, band interpolation and Boltzmann transport, 3 runs (32 atoms, 16 bands): from 3 s (208 irreducible k-points) to 5 s (36 irreducible k-points) on 4 vCPUs (AMD EPYC), summing to 12 s.", "Together these used 3.9 vCPU-hours."]}}